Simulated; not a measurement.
{"formula": "RbAg2SbSe4", "space_group": "I-42m", "property": "refractive index and optical absorption", "method": {"name": "r²SCAN+rVV10 by independent particles, moved to HSE06's gap, without excitons, local fields, phonons or spin–orbit coupling", "program": "dft", "known_error": "In our tests on 54 crystals with direct gaps over 1.2 eV, it missed the refractive index measured below the gap by 3% on average, while Abbe numbers were about a quarter too high, and absorption near the edge was often only half the measured."}, "notes": ["Local fields, which are strong in a molecule or a molecular ion, would lower the index most along its bonds, and can halve the birefringence. If p, d or f levels of Sb form a band edge, spin–orbit coupling mixes them, which can brighten a weak or forbidden transition, though not one that parity forbids, and can shrink the spread between polarisations.", "The onsets share the error of HSE06's gap. In our tests on 80 compounds of Cu or Ag, HSE06 missed the measured gap by 0.35 eV on average, and was usually too narrow.", "Coordinates of k are in the reciprocal axes of the conventional cell.", "The remaining notes are on the crystal's structure and ground state.", "r²SCAN+rVV10 puts Cu's and Ag's filled d levels too high, so such a compound's gap is typically 0.6 to 1.1 eV too narrow, and can close."], "values": {"refractive_index_at_long_wavelengths": 2.66, "electronic_permittivity": 7.08, "refractive_index_at_589_nm": 3.83, "refractive_index_at_589_nm_by_polarisation": {"across c": 4.1, "along c": 3.24}, "birefringence_at_long_wavelengths": 0.288, "birefringence_at_589_nm": 0.856, "abbe_number": null, "onset_of_direct_absorption_at_1_per_μm_eV": 1.9, "onset_above_band_gap_eV": 1.17, "onset_of_direct_absorption_at_10_per_μm_eV": 2.1, "direct_absorption_at_589_nm_per_μm": 11, "efficiency_of_an_ideal_solar_cell_0.5_μm_thick_by_direct_absorption_percent": 6.9}, "structure": {"cell": {"a": 7.202, "c": 8.834}, "sites": [["Rb", "2a", 0, 0, 0], ["Ag", "4d", 0, 0.5, 0.25], ["Sb", "2b", 0, 0, 0.5], ["Se", "8i", 0.2007, 0.2007, 0.3378]], "relaxed_in": "r²SCAN+rVV10", "starting_structure": "a calculated one from the Alexandria database"}, "ground_state": {"method": "r²SCAN+rVV10", "program": "dft", "energy_above_hull_meV_per_atom": 34, "magnetic_order": "none"}, "notes_on_the_results": {"notes": ["Every transition is moved up by 0.59 eV, which makes the least direct gap 1.33 eV, as in HSE06. The band gap in HSE06 is 0.73 eV, and without phonons nothing is absorbed between the two.", "The transition across r²SCAN+rVV10's least direct gap, at the zone-boundary point k = (0, 0, 1), is forbidden or nearly so: its Kane energy 2|p|²/m is under 0.01 eV. The first transition at that point whose mean Kane energy is 1 eV or more lies 1.68 eV higher.", "Direct absorption that is under 1 per μm, but can still matter in a thick piece, begins at the least direct gap of 1.33 eV.", "Some polarisation reaches 1 per μm at 1.86 eV, and at 1.97 eV all of them do, a spread of 0.11 eV. By axis, it is first reached at 1.97 eV across c and 1.86 eV along c.", "Up to 8 eV, the mean ε₂, smoothed by 0.1 eV, has 5 peaks, of which the lowest in energy and the most prominent are 5.7 at 2.2 eV, 6.7 at 3.1 eV, 7.2 at 4.0 eV and 9.8 at 5.3 eV.", "Light of 589 nm lies above the direct gap, so the index there is the real part of a complex one, which we haven't tested and which can change fast with the wavelength. The mean index doesn't rise from 656 nm to 486, where it is 3.20 and 2.92, so it has no Abbe number.", "Sunlight (AM1.5G) offers 58.8 mA/cm² above the band gap of 0.73 eV, of which a film 500 nm thick on a mirror, with no reflection at its front, absorbs 17.7 by direct transitions. With only the radiative loss of a perfect absorber with that gap, a film's efficiency would be 6.9%. With so indirect a gap a real film also absorbs with a phonon's help, as silicon does, and could be far more efficient."]}, "run_times": {"this_property": ["HSE06 single point with band energies (8 atoms, 75 k-points, bands at 2 k-points): 31 s on 16 vCPUs (Intel Xeon).", "HSE06 single point (8 atoms, 75 k-points): 19 s on 16 vCPUs (Intel Xeon).", "r²SCAN+rVV10 single point with independent-particle optics (8 atoms, 144 k-points, 72-point k-mesh for the optics, 104 bands, k·p interpolation between the k-points): 76 s on 4 vCPUs (Intel Xeon).", "r²SCAN+rVV10 single point with independent-particle optics (8 atoms, 144 k-points, 1 k-point for the optics, 14 empty bands): 37 s on 4 vCPUs (Intel Xeon).", "Together these used 21 vCPU-minutes."]}}